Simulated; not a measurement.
{"series": "A film of tetragonal (P4mm) BaTiO₃ (001), 17 cation planes thick, ending in TiO₂, between SrO-ended SrRuO₃(001) electrodes", "what_changes": "the film's strain in its plane", "about": "These values are gathered from the members' own records, and the series may have further members that aren't given here. A pair of members is compared in the methods that have both. The methods disagree on it if two put it in opposite orders, each by more than any stated margin, and it's otherwise too close to tell if one is within that margin. Signs are counted likewise. A percentage is null where the mean size is within the margin. Agreement between methods doesn't show that they're right.", "quantities": [{"quantity": "the electron barrier at the top electrode, with the polarisation pointing towards it, with HSE06's band edges, in eV", "methods_and_checks": ["Each is a shorted, periodic stack at 0 K, relaxed in r²SCAN+rVV10 in VASP from one domain, with interfaces that the learned potential PET-MAD proposed. The other methods are single points on that structure. The electrodes are strained onto the film, by amounts and in cells that can differ between members. An alloy is one ordered arrangement. A stack with an electrode of pure Fe, Co or Ni has collinear spin, and any other has no spin, even if it's magnetic. A barrier is the distance from the Fermi level to the film's band edge, extrapolated to its outermost cations along the straight line of the electrostatic potential at its middle's atoms, whose slope is the field. In a polar (001) fluorite that line is fitted with a tail from each face, which falls to 31% a plane, so its field is the one that the middle would have without the faces' distortions. The values with HSE06's edges are r²SCAN+rVV10's, moved by HSE06's shift of the edge in the film's bulk, so for one bulk their changes are r²SCAN+rVV10's own. These ideal interfaces miss our marks against measured ones, which are rough, oxidised and full of defects. Our 52 barriers with HSE06's edges are a mean of 0.6 eV (28%) off, counting three that we couldn't calculate as wholly wrong, and their changes between electrodes 0.47 eV (94%), with 71% of signs right. In GaN the Fermi level always came out too near the valence band, by up to 1.2 eV. In our own tests, HSE06 in the whole stack differed from its edges alone by a mean of 0.15 eV, and by up to 0.7 (25%). An electrode twice as thick moved two stacks' barriers by up to 0.07 eV (3%), and Quantum ESPRESSO matched VASP's PBEsol barriers to a mean of 0.01 eV (under 1%). Faces of nearly the same energy can have very different barriers, and the search can miss a lower one. Between HfO₂, Hf₀.₅Zr₀.₅O₂ and ZrO₂ on one electrode, beyond the usual shift between those films, 30% of the barriers differed by over 0.25 eV (14% of their mean), and the worst by 2.5 eV, which can reverse the change on switching. So such a difference may come from the face that was found, and not from the film or electrode."], "members": [{"member": "at −3% strain", "note": "It has doubts on the k-mesh, spin and carriers that may spill into the film in r²SCAN+rVV10.", "HSE06's edges on r²SCAN+rVV10's line-up": 0.39}, {"member": "at −2.2% strain", "note": "It has doubts on spin and carriers that may spill into the film in r²SCAN+rVV10.", "HSE06's edges on r²SCAN+rVV10's line-up": 0.52}, {"member": "at −2% strain", "note": "It has doubts on spin and carriers that may spill into the film in r²SCAN+rVV10.", "HSE06's edges on r²SCAN+rVV10's line-up": 0.54}, {"member": "at −1% strain", "note": "It has doubts on spin and carriers that may spill into the film in r²SCAN+rVV10.", "HSE06's edges on r²SCAN+rVV10's line-up": 0.65}, {"member": "at −0.6% strain", "note": "It has doubts on spin and a band edge that may pin a lower method.", "HSE06's edges on r²SCAN+rVV10's line-up": 0.7}, {"member": "at the polar bulk's lattice", "note": "It has doubts on spin and a band edge that may pin a lower method.", "HSE06's edges on r²SCAN+rVV10's line-up": 0.78}]}, {"quantity": "the electron barrier at the top electrode, with the polarisation pointing towards it, in eV", "methods_and_checks": ["Each is a shorted, periodic stack at 0 K, relaxed in r²SCAN+rVV10 in VASP from one domain, with interfaces that the learned potential PET-MAD proposed. The other methods are single points on that structure. The electrodes are strained onto the film, by amounts and in cells that can differ between members. An alloy is one ordered arrangement. A stack with an electrode of pure Fe, Co or Ni has collinear spin, and any other has no spin, even if it's magnetic. A barrier is the distance from the Fermi level to the film's band edge, extrapolated to its outermost cations along the straight line of the electrostatic potential at its middle's atoms, whose slope is the field. In a polar (001) fluorite that line is fitted with a tail from each face, which falls to 31% a plane, so its field is the one that the middle would have without the faces' distortions. These ideal interfaces miss our marks against measured ones, which are rough, oxidised and full of defects. Our 52 barriers with HSE06's edges are a mean of 0.6 eV (28%) off, counting three that we couldn't calculate as wholly wrong, and their changes between electrodes 0.47 eV (94%), with 71% of signs right. In GaN the Fermi level always came out too near the valence band, by up to 1.2 eV. In our own tests, HSE06 in the whole stack differed from its edges alone by a mean of 0.15 eV, and by up to 0.7 (25%). An electrode twice as thick moved two stacks' barriers by up to 0.07 eV (3%), and Quantum ESPRESSO matched VASP's PBEsol barriers to a mean of 0.01 eV (under 1%). Faces of nearly the same energy can have very different barriers, and the search can miss a lower one. Between HfO₂, Hf₀.₅Zr₀.₅O₂ and ZrO₂ on one electrode, beyond the usual shift between those films, 30% of the barriers differed by over 0.25 eV (14% of their mean), and the worst by 2.5 eV, which can reverse the change on switching. So such a difference may come from the face that was found, and not from the film or electrode."], "members": [{"member": "at −3% strain", "note": "It has doubts on the k-mesh, spin and carriers that may spill into the film in r²SCAN+rVV10.", "r²SCAN+rVV10": -0.02, "PBEsol": -0.2, "LDA": -0.24, "RPBE": -0.16, "TASK": 0.06}, {"member": "at −2.2% strain", "note": "It has doubts on spin and carriers that may spill into the film in r²SCAN+rVV10.", "r²SCAN+rVV10": 0.11, "PBEsol": -0.08, "LDA": -0.13, "RPBE": -0.03, "TASK": 0.21}, {"member": "at −2% strain", "note": "It has doubts on spin and carriers that may spill into the film in r²SCAN+rVV10.", "r²SCAN+rVV10": 0.14, "PBEsol": -0.05, "LDA": -0.1, "RPBE": -0.01, "TASK": 0.24}, {"member": "at −1% strain", "note": "It has doubts on spin and carriers that may spill into the film in r²SCAN+rVV10.", "r²SCAN+rVV10": 0.25, "PBEsol": 0.05, "LDA": 0.01, "RPBE": 0.1, "TASK": 0.36}, {"member": "at −0.6% strain", "note": "It has doubts on spin and a band edge that may pin a lower method.", "r²SCAN+rVV10": 0.3, "PBEsol": 0.1, "LDA": 0.06, "RPBE": 0.15, "TASK": 0.42}, {"member": "at the polar bulk's lattice", "note": "It has doubts on spin and a band edge that may pin a lower method.", "r²SCAN+rVV10": 0.39, "PBEsol": 0.18, "LDA": 0.14, "RPBE": 0.23, "TASK": 0.52}], "agreement": {"margin": 0.05, "all methods": {"on_each_member's_sign": {"agree": 2, "disagree": 3, "too_close_to_tell": 1}, "on_each_pair's_order": {"agree": 13, "disagree": 0, "too_close_to_tell": 2}}, "PBEsol against r²SCAN+rVV10": {"on_each_member's_sign": {"agree": 2, "disagree": 1, "too_close_to_tell": 3}, "on_each_pair's_order": {"agree": 13, "disagree": 0, "too_close_to_tell": 2}, "mean_difference": -0.195, "mean_absolute_difference_as_percent_of_the_mean_size": 96.7, "mean_absolute_difference_in_changes_between_members_as_percent_of_their_mean_size": 7.0}, "LDA against r²SCAN+rVV10": {"on_each_member's_sign": {"agree": 2, "disagree": 2, "too_close_to_tell": 2}, "on_each_pair's_order": {"agree": 13, "disagree": 0, "too_close_to_tell": 2}, "mean_difference": -0.238, "mean_absolute_difference_as_percent_of_the_mean_size": 118.2, "mean_absolute_difference_in_changes_between_members_as_percent_of_their_mean_size": 5.5}, "RPBE against r²SCAN+rVV10": {"on_each_member's_sign": {"agree": 3, "disagree": 0, "too_close_to_tell": 3}, "on_each_pair's_order": {"agree": 13, "disagree": 0, "too_close_to_tell": 2}, "mean_difference": -0.148, "mean_absolute_difference_as_percent_of_the_mean_size": 73.6, "mean_absolute_difference_in_changes_between_members_as_percent_of_their_mean_size": 4.8}, "TASK against r²SCAN+rVV10": {"on_each_member's_sign": {"agree": 5, "disagree": 0, "too_close_to_tell": 1}, "on_each_pair's_order": {"agree": 13, "disagree": 0, "too_close_to_tell": 2}, "mean_difference": 0.107, "mean_absolute_difference_as_percent_of_the_mean_size": 52.9, "mean_absolute_difference_in_changes_between_members_as_percent_of_their_mean_size": 11.7}}}, {"quantity": "the electron barrier at the top electrode, with the polarisation pointing away from it, with HSE06's band edges, in eV", "methods_and_checks": ["Each is a shorted, periodic stack at 0 K, relaxed in r²SCAN+rVV10 in VASP from one domain, with interfaces that the learned potential PET-MAD proposed. The other methods are single points on that structure. The electrodes are strained onto the film, by amounts and in cells that can differ between members. An alloy is one ordered arrangement. A stack with an electrode of pure Fe, Co or Ni has collinear spin, and any other has no spin, even if it's magnetic. A barrier is the distance from the Fermi level to the film's band edge, extrapolated to its outermost cations along the straight line of the electrostatic potential at its middle's atoms, whose slope is the field. In a polar (001) fluorite that line is fitted with a tail from each face, which falls to 31% a plane, so its field is the one that the middle would have without the faces' distortions. The values with HSE06's edges are r²SCAN+rVV10's, moved by HSE06's shift of the edge in the film's bulk, so for one bulk their changes are r²SCAN+rVV10's own. These ideal interfaces miss our marks against measured ones, which are rough, oxidised and full of defects. Our 52 barriers with HSE06's edges are a mean of 0.6 eV (28%) off, counting three that we couldn't calculate as wholly wrong, and their changes between electrodes 0.47 eV (94%), with 71% of signs right. In GaN the Fermi level always came out too near the valence band, by up to 1.2 eV. In our own tests, HSE06 in the whole stack differed from its edges alone by a mean of 0.15 eV, and by up to 0.7 (25%). An electrode twice as thick moved two stacks' barriers by up to 0.07 eV (3%), and Quantum ESPRESSO matched VASP's PBEsol barriers to a mean of 0.01 eV (under 1%). Faces of nearly the same energy can have very different barriers, and the search can miss a lower one. Between HfO₂, Hf₀.₅Zr₀.₅O₂ and ZrO₂ on one electrode, beyond the usual shift between those films, 30% of the barriers differed by over 0.25 eV (14% of their mean), and the worst by 2.5 eV, which can reverse the change on switching. So such a difference may come from the face that was found, and not from the film or electrode."], "members": [{"member": "at −3% strain", "note": "It has doubts on the k-mesh, spin and carriers that may spill into the film in r²SCAN+rVV10.", "HSE06's edges on r²SCAN+rVV10's line-up": 1.85}, {"member": "at −2.2% strain", "note": "It has doubts on spin and carriers that may spill into the film in r²SCAN+rVV10.", "HSE06's edges on r²SCAN+rVV10's line-up": 1.8}, {"member": "at −2% strain", "note": "It has doubts on spin and carriers that may spill into the film in r²SCAN+rVV10.", "HSE06's edges on r²SCAN+rVV10's line-up": 1.78}, {"member": "at −1% strain", "note": "It has doubts on spin and carriers that may spill into the film in r²SCAN+rVV10.", "HSE06's edges on r²SCAN+rVV10's line-up": 1.65}, {"member": "at −0.6% strain", "note": "It has doubts on spin and a band edge that may pin a lower method.", "HSE06's edges on r²SCAN+rVV10's line-up": 1.59}, {"member": "at the polar bulk's lattice", "note": "It has doubts on spin and a band edge that may pin a lower method.", "HSE06's edges on r²SCAN+rVV10's line-up": 1.49}]}, {"quantity": "the electron barrier at the top electrode, with the polarisation pointing away from it, in eV", "methods_and_checks": ["Each is a shorted, periodic stack at 0 K, relaxed in r²SCAN+rVV10 in VASP from one domain, with interfaces that the learned potential PET-MAD proposed. The other methods are single points on that structure. The electrodes are strained onto the film, by amounts and in cells that can differ between members. An alloy is one ordered arrangement. A stack with an electrode of pure Fe, Co or Ni has collinear spin, and any other has no spin, even if it's magnetic. A barrier is the distance from the Fermi level to the film's band edge, extrapolated to its outermost cations along the straight line of the electrostatic potential at its middle's atoms, whose slope is the field. In a polar (001) fluorite that line is fitted with a tail from each face, which falls to 31% a plane, so its field is the one that the middle would have without the faces' distortions. These ideal interfaces miss our marks against measured ones, which are rough, oxidised and full of defects. Our 52 barriers with HSE06's edges are a mean of 0.6 eV (28%) off, counting three that we couldn't calculate as wholly wrong, and their changes between electrodes 0.47 eV (94%), with 71% of signs right. In GaN the Fermi level always came out too near the valence band, by up to 1.2 eV. In our own tests, HSE06 in the whole stack differed from its edges alone by a mean of 0.15 eV, and by up to 0.7 (25%). An electrode twice as thick moved two stacks' barriers by up to 0.07 eV (3%), and Quantum ESPRESSO matched VASP's PBEsol barriers to a mean of 0.01 eV (under 1%). Faces of nearly the same energy can have very different barriers, and the search can miss a lower one. Between HfO₂, Hf₀.₅Zr₀.₅O₂ and ZrO₂ on one electrode, beyond the usual shift between those films, 30% of the barriers differed by over 0.25 eV (14% of their mean), and the worst by 2.5 eV, which can reverse the change on switching. So such a difference may come from the face that was found, and not from the film or electrode."], "members": [{"member": "at −3% strain", "note": "It has doubts on the k-mesh, spin and carriers that may spill into the film in r²SCAN+rVV10.", "r²SCAN+rVV10": 1.45, "PBEsol": 1.09, "LDA": 1.04, "RPBE": 1.17, "TASK": 1.67}, {"member": "at −2.2% strain", "note": "It has doubts on spin and carriers that may spill into the film in r²SCAN+rVV10.", "r²SCAN+rVV10": 1.39, "PBEsol": 1.06, "LDA": 1.0, "RPBE": 1.13, "TASK": 1.61}, {"member": "at −2% strain", "note": "It has doubts on spin and carriers that may spill into the film in r²SCAN+rVV10.", "r²SCAN+rVV10": 1.38, "PBEsol": 1.05, "LDA": 1.0, "RPBE": 1.13, "TASK": 1.6}, {"member": "at −1% strain", "note": "It has doubts on spin and carriers that may spill into the film in r²SCAN+rVV10.", "r²SCAN+rVV10": 1.25, "PBEsol": 0.94, "LDA": 0.9, "RPBE": 1.02, "TASK": 1.46}, {"member": "at −0.6% strain", "note": "It has doubts on spin and a band edge that may pin a lower method.", "r²SCAN+rVV10": 1.2, "PBEsol": 0.9, "LDA": 0.86, "RPBE": 0.97, "TASK": 1.41}, {"member": "at the polar bulk's lattice", "note": "It has doubts on spin and a band edge that may pin a lower method.", "r²SCAN+rVV10": 1.1, "PBEsol": 0.82, "LDA": 0.78, "RPBE": 0.89, "TASK": 1.31}], "agreement": {"margin": 0.05, "all methods": {"on_each_member's_sign": {"agree": 6, "disagree": 0}, "on_each_pair's_order": {"agree": 11, "disagree": 0, "too_close_to_tell": 4}}, "PBEsol against r²SCAN+rVV10": {"on_each_member's_sign": {"agree": 6, "disagree": 0}, "on_each_pair's_order": {"agree": 11, "disagree": 0, "too_close_to_tell": 4}, "mean_difference": -0.318, "mean_absolute_difference_as_percent_of_the_mean_size": 24.6, "mean_absolute_difference_in_changes_between_members_as_percent_of_their_mean_size": 20.8}, "LDA against r²SCAN+rVV10": {"on_each_member's_sign": {"agree": 6, "disagree": 0}, "on_each_pair's_order": {"agree": 11, "disagree": 0, "too_close_to_tell": 4}, "mean_difference": -0.365, "mean_absolute_difference_as_percent_of_the_mean_size": 28.2, "mean_absolute_difference_in_changes_between_members_as_percent_of_their_mean_size": 25.7}, "RPBE against r²SCAN+rVV10": {"on_each_member's_sign": {"agree": 6, "disagree": 0}, "on_each_pair's_order": {"agree": 11, "disagree": 0, "too_close_to_tell": 4}, "mean_difference": -0.243, "mean_absolute_difference_as_percent_of_the_mean_size": 18.8, "mean_absolute_difference_in_changes_between_members_as_percent_of_their_mean_size": 18.8}, "TASK against r²SCAN+rVV10": {"on_each_member's_sign": {"agree": 6, "disagree": 0}, "on_each_pair's_order": {"agree": 13, "disagree": 0, "too_close_to_tell": 2}, "mean_difference": 0.215, "mean_absolute_difference_as_percent_of_the_mean_size": 16.6, "mean_absolute_difference_in_changes_between_members_as_percent_of_their_mean_size": 3.7}}}, {"quantity": "the upward polarisation in the film's middle, as a share of the bulk's at the same strain, after relaxing from the upward state", "methods_and_checks": ["Each is a shorted, periodic stack at 0 K, relaxed in r²SCAN+rVV10 in VASP from one domain, with interfaces that the learned potential PET-MAD proposed. The other methods are single points on that structure. The electrodes are strained onto the film, by amounts and in cells that can differ between members. An alloy is one ordered arrangement. A stack with an electrode of pure Fe, Co or Ni has collinear spin, and any other has no spin, even if it's magnetic. The barriers' changes on switching also miss our mark. Eight are a mean of 0.7 eV (130%) from measured ones, which is worse than guessing no change. SrRuO₃'s screening length on BaTiO₃ is 2.1 and 3.4 times two measured ones. An electrode twice as thick moved two stacks' changes by 0.05 eV (14 and 10%). Faces of nearly the same energy can have very different barriers, and the search can miss a lower one. Between HfO₂, Hf₀.₅Zr₀.₅O₂ and ZrO₂ on one electrode, beyond the usual shift between those films, 30% of the barriers differed by over 0.25 eV (14% of their mean), and the worst by 2.5 eV, which can reverse the change on switching. So such a difference may come from the face that was found, and not from the film or electrode."], "members": [{"member": "at −3% strain", "note": "It has doubts on the k-mesh, spin and carriers that may spill into the film in r²SCAN+rVV10.", "r²SCAN+rVV10": 0.81}, {"member": "at −2.2% strain", "note": "It has doubts on spin and carriers that may spill into the film in r²SCAN+rVV10.", "r²SCAN+rVV10": 0.78}, {"member": "at −2% strain", "note": "It has doubts on spin and carriers that may spill into the film in r²SCAN+rVV10.", "r²SCAN+rVV10": 0.78}, {"member": "at −1% strain", "note": "It has doubts on spin and carriers that may spill into the film in r²SCAN+rVV10.", "r²SCAN+rVV10": 0.72}, {"member": "at −0.6% strain", "note": "It has doubts on spin and a band edge that may pin a lower method.", "r²SCAN+rVV10": 0.69}, {"member": "at the polar bulk's lattice", "note": "It has doubts on spin and a band edge that may pin a lower method.", "r²SCAN+rVV10": 0.62}]}, {"quantity": "the top electrode's electron barrier with the polarisation pointing away from it, less that with it pointing towards it, in eV", "methods_and_checks": ["Each is a shorted, periodic stack at 0 K, relaxed in r²SCAN+rVV10 in VASP from one domain, with interfaces that the learned potential PET-MAD proposed. The other methods are single points on that structure. The electrodes are strained onto the film, by amounts and in cells that can differ between members. An alloy is one ordered arrangement. A stack with an electrode of pure Fe, Co or Ni has collinear spin, and any other has no spin, even if it's magnetic. A barrier is the distance from the Fermi level to the film's band edge, extrapolated to its outermost cations along the straight line of the electrostatic potential at its middle's atoms, whose slope is the field. In a polar (001) fluorite that line is fitted with a tail from each face, which falls to 31% a plane, so its field is the one that the middle would have without the faces' distortions. A cubic electrode on a perovskite starts from one registry in both polarities, and otherwise each polarity has its own lowest interfaces. A change in their bonding can outweigh the imperfect screening, and reverse the sign. The barriers' changes on switching also miss our mark. Eight are a mean of 0.7 eV (130%) from measured ones, which is worse than guessing no change. SrRuO₃'s screening length on BaTiO₃ is 2.1 and 3.4 times two measured ones. An electrode twice as thick moved two stacks' changes by 0.05 eV (14 and 10%). Faces of nearly the same energy can have very different barriers, and the search can miss a lower one. Between HfO₂, Hf₀.₅Zr₀.₅O₂ and ZrO₂ on one electrode, beyond the usual shift between those films, 30% of the barriers differed by over 0.25 eV (14% of their mean), and the worst by 2.5 eV, which can reverse the change on switching. So such a difference may come from the face that was found, and not from the film or electrode."], "members": [{"member": "at −3% strain", "note": "It has doubts on the k-mesh, spin and carriers that may spill into the film in r²SCAN+rVV10.", "r²SCAN+rVV10": 1.47, "PBEsol": 1.3, "LDA": 1.27, "RPBE": 1.33, "TASK": 1.61}, {"member": "at −2.2% strain", "note": "It has doubts on spin and carriers that may spill into the film in r²SCAN+rVV10.", "r²SCAN+rVV10": 1.28, "PBEsol": 1.14, "LDA": 1.13, "RPBE": 1.17, "TASK": 1.41}, {"member": "at −2% strain", "note": "It has doubts on spin and carriers that may spill into the film in r²SCAN+rVV10.", "r²SCAN+rVV10": 1.24, "PBEsol": 1.1, "LDA": 1.1, "RPBE": 1.13, "TASK": 1.37}, {"member": "at −1% strain", "note": "It has doubts on spin and carriers that may spill into the film in r²SCAN+rVV10.", "r²SCAN+rVV10": 1.0, "PBEsol": 0.89, "LDA": 0.89, "RPBE": 0.92, "TASK": 1.1}, {"member": "at −0.6% strain", "note": "It has doubts on spin and a band edge that may pin a lower method.", "r²SCAN+rVV10": 0.89, "PBEsol": 0.8, "LDA": 0.8, "RPBE": 0.82, "TASK": 0.99}, {"member": "at the polar bulk's lattice", "note": "It has doubts on spin and a band edge that may pin a lower method.", "r²SCAN+rVV10": 0.71, "PBEsol": 0.64, "LDA": 0.64, "RPBE": 0.66, "TASK": 0.8}], "agreement": {"margin": 0.05, "all methods": {"on_each_member's_sign": {"agree": 6, "disagree": 0}, "on_each_pair's_order": {"agree": 14, "disagree": 0, "too_close_to_tell": 1}}, "PBEsol against r²SCAN+rVV10": {"on_each_member's_sign": {"agree": 6, "disagree": 0}, "on_each_pair's_order": {"agree": 14, "disagree": 0, "too_close_to_tell": 1}, "mean_difference": -0.12, "mean_absolute_difference_as_percent_of_the_mean_size": 10.9, "mean_absolute_difference_in_changes_between_members_as_percent_of_their_mean_size": 13.1}, "LDA against r²SCAN+rVV10": {"on_each_member's_sign": {"agree": 6, "disagree": 0}, "on_each_pair's_order": {"agree": 14, "disagree": 0, "too_close_to_tell": 1}, "mean_difference": -0.127, "mean_absolute_difference_as_percent_of_the_mean_size": 11.5, "mean_absolute_difference_in_changes_between_members_as_percent_of_their_mean_size": 16.5}, "RPBE against r²SCAN+rVV10": {"on_each_member's_sign": {"agree": 6, "disagree": 0}, "on_each_pair's_order": {"agree": 14, "disagree": 0, "too_close_to_tell": 1}, "mean_difference": -0.0933, "mean_absolute_difference_as_percent_of_the_mean_size": 8.5, "mean_absolute_difference_in_changes_between_members_as_percent_of_their_mean_size": 11.5}, "TASK against r²SCAN+rVV10": {"on_each_member's_sign": {"agree": 6, "disagree": 0}, "on_each_pair's_order": {"agree": 14, "disagree": 0, "too_close_to_tell": 1}, "mean_difference": 0.115, "mean_absolute_difference_as_percent_of_the_mean_size": 10.5, "mean_absolute_difference_in_changes_between_members_as_percent_of_their_mean_size": 7.1}}}, {"quantity": "the top electrode's effective screening length, in Å", "methods_and_checks": ["Each is a shorted, periodic stack at 0 K, relaxed in r²SCAN+rVV10 in VASP from one domain, with interfaces that the learned potential PET-MAD proposed. The other methods are single points on that structure. The electrodes are strained onto the film, by amounts and in cells that can differ between members. An alloy is one ordered arrangement. A stack with an electrode of pure Fe, Co or Ni has collinear spin, and any other has no spin, even if it's magnetic. A barrier is the distance from the Fermi level to the film's band edge, extrapolated to its outermost cations along the straight line of the electrostatic potential at its middle's atoms, whose slope is the field. In a polar (001) fluorite that line is fitted with a tail from each face, which falls to 31% a plane, so its field is the one that the middle would have without the faces' distortions. The effective screening length is ε₀ times the barrier's change on switching, over the displacement field's. A cubic electrode on a perovskite starts from one registry in both polarities, and otherwise each polarity has its own lowest interfaces. A change in their bonding can outweigh the imperfect screening, and reverse the sign. The barriers' changes on switching also miss our mark. Eight are a mean of 0.7 eV (130%) from measured ones, which is worse than guessing no change. SrRuO₃'s screening length on BaTiO₃ is 2.1 and 3.4 times two measured ones. An electrode twice as thick moved two stacks' changes by 0.05 eV (14 and 10%). Faces of nearly the same energy can have very different barriers, and the search can miss a lower one. Between HfO₂, Hf₀.₅Zr₀.₅O₂ and ZrO₂ on one electrode, beyond the usual shift between those films, 30% of the barriers differed by over 0.25 eV (14% of their mean), and the worst by 2.5 eV, which can reverse the change on switching. So such a difference may come from the face that was found, and not from the film or electrode."], "members": [{"member": "at −3% strain", "note": "It has doubts on the k-mesh, spin and carriers that may spill into the film in r²SCAN+rVV10.", "r²SCAN+rVV10": 0.16}, {"member": "at −2.2% strain", "note": "It has doubts on spin and carriers that may spill into the film in r²SCAN+rVV10.", "r²SCAN+rVV10": 0.164}, {"member": "at −2% strain", "note": "It has doubts on spin and carriers that may spill into the film in r²SCAN+rVV10.", "r²SCAN+rVV10": 0.166}, {"member": "at −1% strain", "note": "It has doubts on spin and carriers that may spill into the film in r²SCAN+rVV10.", "r²SCAN+rVV10": 0.163}, {"member": "at −0.6% strain", "note": "It has doubts on spin and a band edge that may pin a lower method.", "r²SCAN+rVV10": 0.161}, {"member": "at the polar bulk's lattice", "note": "It has doubts on spin and a band edge that may pin a lower method.", "r²SCAN+rVV10": 0.156}]}, {"quantity": "the field along the polarisation, in MV/cm", "methods_and_checks": ["Each is a shorted, periodic stack at 0 K, relaxed in r²SCAN+rVV10 in VASP from one domain, with interfaces that the learned potential PET-MAD proposed. The other methods are single points on that structure. The electrodes are strained onto the film, by amounts and in cells that can differ between members. An alloy is one ordered arrangement. A stack with an electrode of pure Fe, Co or Ni has collinear spin, and any other has no spin, even if it's magnetic. A barrier is the distance from the Fermi level to the film's band edge, extrapolated to its outermost cations along the straight line of the electrostatic potential at its middle's atoms, whose slope is the field. In a polar (001) fluorite that line is fitted with a tail from each face, which falls to 31% a plane, so its field is the one that the middle would have without the faces' distortions. A cubic electrode on a perovskite starts from one registry in both polarities, and otherwise each polarity has its own lowest interfaces. A change in their bonding can outweigh the imperfect screening, and reverse the sign. The barriers' changes on switching also miss our mark. Eight are a mean of 0.7 eV (130%) from measured ones, which is worse than guessing no change. SrRuO₃'s screening length on BaTiO₃ is 2.1 and 3.4 times two measured ones. An electrode twice as thick moved two stacks' changes by 0.05 eV (14 and 10%). Faces of nearly the same energy can have very different barriers, and the search can miss a lower one. Between HfO₂, Hf₀.₅Zr₀.₅O₂ and ZrO₂ on one electrode, beyond the usual shift between those films, 30% of the barriers differed by over 0.25 eV (14% of their mean), and the worst by 2.5 eV, which can reverse the change on switching. So such a difference may come from the face that was found, and not from the film or electrode."], "members": [{"member": "at −3% strain", "note": "It has doubts on the k-mesh, spin and carriers that may spill into the film in r²SCAN+rVV10.", "r²SCAN+rVV10": -4.35, "PBEsol": -3.84, "LDA": -3.78, "RPBE": -3.94, "TASK": -4.77}, {"member": "at −2.2% strain", "note": "It has doubts on spin and carriers that may spill into the film in r²SCAN+rVV10.", "r²SCAN+rVV10": -3.86, "PBEsol": -3.43, "LDA": -3.42, "RPBE": -3.52, "TASK": -4.24}, {"member": "at −2% strain", "note": "It has doubts on spin and carriers that may spill into the film in r²SCAN+rVV10.", "r²SCAN+rVV10": -3.75, "PBEsol": -3.34, "LDA": -3.32, "RPBE": -3.43, "TASK": -4.13}, {"member": "at −1% strain", "note": "It has doubts on spin and carriers that may spill into the film in r²SCAN+rVV10.", "r²SCAN+rVV10": -3.05, "PBEsol": -2.73, "LDA": -2.73, "RPBE": -2.81, "TASK": -3.39}, {"member": "at −0.6% strain", "note": "It has doubts on spin and a band edge that may pin a lower method.", "r²SCAN+rVV10": -2.75, "PBEsol": -2.46, "LDA": -2.46, "RPBE": -2.54, "TASK": -3.06}, {"member": "at the polar bulk's lattice", "note": "It has doubts on spin and a band edge that may pin a lower method.", "r²SCAN+rVV10": -2.21, "PBEsol": -1.99, "LDA": -1.98, "RPBE": -2.05, "TASK": -2.48}], "agreement": {"margin": 0.3, "all methods": {"on_each_member's_sign": {"agree": 6, "disagree": 0}, "on_each_pair's_order": {"agree": 13, "disagree": 0, "too_close_to_tell": 2}}, "PBEsol against r²SCAN+rVV10": {"on_each_member's_sign": {"agree": 6, "disagree": 0}, "on_each_pair's_order": {"agree": 13, "disagree": 0, "too_close_to_tell": 2}, "mean_difference": 0.363, "mean_absolute_difference_as_percent_of_the_mean_size": 10.9, "mean_absolute_difference_in_changes_between_members_as_percent_of_their_mean_size": 13.3}, "LDA against r²SCAN+rVV10": {"on_each_member's_sign": {"agree": 6, "disagree": 0}, "on_each_pair's_order": {"agree": 13, "disagree": 0, "too_close_to_tell": 2}, "mean_difference": 0.38, "mean_absolute_difference_as_percent_of_the_mean_size": 11.4, "mean_absolute_difference_in_changes_between_members_as_percent_of_their_mean_size": 15.3}, "RPBE against r²SCAN+rVV10": {"on_each_member's_sign": {"agree": 6, "disagree": 0}, "on_each_pair's_order": {"agree": 13, "disagree": 0, "too_close_to_tell": 2}, "mean_difference": 0.28, "mean_absolute_difference_as_percent_of_the_mean_size": 8.4, "mean_absolute_difference_in_changes_between_members_as_percent_of_their_mean_size": 11.7}, "TASK against r²SCAN+rVV10": {"on_each_member's_sign": {"agree": 6, "disagree": 0}, "on_each_pair's_order": {"agree": 13, "disagree": 0, "too_close_to_tell": 2}, "mean_difference": -0.35, "mean_absolute_difference_as_percent_of_the_mean_size": 10.5, "mean_absolute_difference_in_changes_between_members_as_percent_of_their_mean_size": 6.8}}}]}